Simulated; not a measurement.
{"formula": "La4SbAsSe2", "space_group": "P2/m", "property": "Bader charges", "method": {"name": "r²SCAN+rVV10, with Bader's analysis of the density", "program": "our DFT code", "known_error": "In our tests on over 100 crystals, our DFT code's and VASP's mean charges of an element differed by 0.01 e in the median, and by about 0.3 e at most, in perchlorates, where our DFT code's match a calculation with all the electrons."}, "notes": ["A Bader charge is not an oxidation state: in a salt it's usually smaller, and in an alloy it also counts how the atoms share the space.", "Our own script averages the atoms' charges, and gives any maximum of the density on a bond between two like atoms of a non-metal or metalloid to those atoms.", "Electrons between the atoms, as in an electride, count as an atom's unless the density has a maximum there.", "The values leave out spin–orbit coupling."], "values": {"mean_charges_e": {"La": 1.59, "Sb": -1.67, "As": -1.79, "Se": -1.46}, "mean_basin_volumes_Å3": {"La": 23.7, "Sb": 41.4, "As": 36.0, "Se": 34.5}}, "structure": {"cell": {"a": 7.588, "b": 4.404, "c": 7.649, "beta": 109.51}, "sites": [["La", "2m", 0.2469, 0, 0.7402], ["La", "2n", 0.2538, 0.5, 0.2603], ["Sb", "1a", 0, 0, 0], ["As", "1f", 0, 0.5, 0.5], ["Se", "1e", 0.5, 0.5, 0], ["Se", "1g", 0.5, 0, 0.5]], "relaxed_in": "r²SCAN+rVV10", "starting_structure": "a calculated one from the Alexandria database"}, "ground_state": {"method": "r²SCAN+rVV10", "program": "our DFT code", "energy_above_hull_meV_per_atom": 17, "magnetic_order": "none"}, "run_times": {"this_property": ["Our DFT code, r²SCAN+rVV10 single point with Bader charges (8 atoms, 384 k-points): 14 s on 16 vCPUs (AMD EPYC)."]}}